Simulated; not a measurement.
{"formula": "TlGaTe2", "space_group": "I4/mcm", "property": "sound speeds, the Debye temperature, and rough estimates of the thermal conductivity", "method": {"name": "Christoffel's equation for sound, starting from the crystal as relaxed in r²SCAN+D4", "program": "dft", "run_in": "r²SCAN+D4", "by_quantity": ["Debye temperature, longitudinal speed of sound, transverse speed of sound: r²SCAN+D4, from the elastic constants"], "in_general": "The elastic constants, from strained cells in the ground state's own method, give the speeds and the Debye temperature. Cahill's model gives the conductivity of a glass, and Slack's formula a rough one for the crystal, with no scattering calculated and the anharmonicity guessed from Poisson's ratio. In our test on 51 measured crystals, with r²SCAN's elastic constants, Slack's was typically off by a factor of 2.6, either way. The ground state's own program gives the stresses. Our own scripts fit the elastic constants to them, and apply the published formulas."}, "values": {"longitudinal_sound_speed_of_a_polycrystal_in_km/s": 2.6, "shear_sound_speed_of_a_polycrystal_in_km/s": 1.5, "Debye_mean_of_the_sound_speeds_in_km/s": 1.65, "highest_sound_speed_in_any_direction_in_km/s": 3.13, "lowest_sound_speed_in_any_direction_in_km/s": 1.25, "acoustic_impedance_of_a_polycrystal_in_MRayl": 18.4, "Debye_temperature_from_the_elastic_constants_in_K": 156, "least_lattice_thermal_conductivity_at_300_K_by_Cahill's_model_in_W/(m_K)": 0.31, "lattice_thermal_conductivity_at_300_K_by_Slack's_formula_in_W/(m_K)": 1.9}, "structure": {"cell": {"a": 8.509, "c": 6.85}, "sites": [["Tl", "4a", 0, 0, 0.25], ["Ga", "4b", 0, 0.5, 0.25], ["Te", "8h", 0.168, 0.668, 0]], "relaxed_in": "r²SCAN+D4", "starting_structure": "a measured one from the Crystallography Open Database"}, "notes_on_the_results": {"notes": ["Sound, from the elastic constants by the DFT code's r²SCAN+D4: in a polycrystal 2.60 km/s lengthwise and 1.50 in shear, from a bulk modulus of 26.5 GPa, a shear modulus of 16.0 GPa and a density of 7.09 g/cm³. Its acoustic impedance is 18.4 MRayl.", "The three waves' speeds in km/s are 2.38, 1.55 and 1.40 along a; 3.13, 1.55 and 1.55 along c. Over all directions they range from 1.25 to 3.13.", "Debye temperature: 156 K, from a mean speed of 1.65 km/s, which is over the single crystal's directions and weights the slowest waves most.", "Cahill's model gives 0.31 W/(m K) at 300 K for the conductivity that its lattice would have as a glass, which is roughly the least that it could have.", "Slack's formula gives 1.9 W/(m K) at 300 K, for 8 atoms in the primitive cell and a Grüneisen parameter of 1.50, which is only guessed from Poisson's ratio, 0.25. No scattering of phonons was calculated.", "A scan of these strained cells with the program dftd4 found no sharp step in D4."]}, "run_times": {"this_calculation": ["r²SCAN+D4 relaxation in a fixed cell for the elastic constants, 5 runs (8 atoms, 6×6×6 k-mesh): from 8 s (2 steps) to 23 s (4 steps) on 16 vCPUs, summing to 67 s.", "dftd4, D4 dispersion coefficients under strain (8 atoms): 2 s on 4 vCPUs (AMD EPYC).", "Together these used 18 vCPU-minutes."]}}